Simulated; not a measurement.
{"formula": "YIn3S6", "space_group": "P2_1/m", "property": "point defect", "of": {"defect": "Mg on In's site", "site": ["In", "2e", 0.5962, 0.25, 0.1692]}, "method": {"name": "r²SCAN supercell at one k-point, searched from several starting structures in PBEsol, corrected for its size, and set against HSE06's band edges", "program": "VASP 6.6.1, with our DFT code for the band edges and the permittivity, and pydefect 0.10.1 for the correction", "known_error": "Twenty-four acceptors' levels were 0.26 eV from measured ones on average, and mostly too deep, and localised holes were up to 0.8 eV too deep; formation energies were 0.5 eV off for Schottky and Frenkel pairs, nearly all in halides, and a like calculation of neutral oxygen vacancies was 0.8 eV off."}, "notes": ["The remaining notes are on the crystal's structure and ground state.", "The gap in r²SCAN is typically 20 to 30% too narrow, by our tests."], "caution": "Some of these results are doubtful; see the notes after them.", "values": {"host_band_gap_eV": 1.98, "stable_charges": [1, 0, -1], "transition_levels": [{"charges": "+1/0", "above_valence_band_eV": 0.14, "below_conduction_band_eV": 1.83}, {"charges": "0/-1", "above_valence_band_eV": 0.3, "below_conduction_band_eV": 1.68}], "formation_energy_with_fermi_level_at_valence_band_top_eV": {"+1": 0.75, "0": 0.89, "-1": 1.19}, "formation_energy_with_fermi_level_in_mid_gap_eV": 0.21, "growth_for_these_energies": {"favours_the_defect": "most", "chemical_potentials_from_elements_at_0_K_eV": {"Mg": -3.49, "In": -1.92}, "in_equilibrium_with": ["the phases into which the crystal would decompose, in its place", "elemental S", "solid In₂S₃ from the Materials Project", "solid MgIn₂S₄ from the Materials Project"]}, "unpaired_electrons": {"+1": 0, "0": 1, "-1": 0}}, "structure": {"cell": {"a": 10.85, "b": 3.852, "c": 11.221, "beta": 111.95}, "sites": [["Y", "2e", 0.2019, 0.25, 0.051], ["In", "2e", 0.334, 0.25, 0.4387], ["In", "2e", 0.5962, 0.25, 0.1692], ["In", "2e", 0.9824, 0.25, 0.7048], ["S", "2e", 0.1049, 0.25, 0.4515], ["S", "2e", 0.2396, 0.25, 0.7976], ["S", "2e", 0.5616, 0.25, 0.3961], ["S", "2e", 0.5895, 0.25, 0.9283], ["S", "2e", 0.7606, 0.25, 0.7449], ["S", "2e", 0.9631, 0.25, 0.101]], "relaxed_in": "r²SCAN", "starting_structure": "a calculated one from the Alexandria database"}, "ground_state": {"method": "r²SCAN", "program": "our DFT code", "energy_above_hull_meV_per_atom": 34, "magnetic_order": "none"}, "notes_on_the_results": {"notes": ["Charges from +1 to −1 were calculated, in a supercell of 60 atoms whose images lie 10.8 Å apart. There, at one mean-value k-point, away from Γ, VASP relaxed eleven defect structures with PBEsol, and then, with r²SCAN, the best at each charge that the defect held. A relaxation stops, often at its first step in the second functional, once it is predicted to gain under 4 meV more in the first or 8 meV in the second, and that gain is counted. One that runs out of steps may have up to 50 meV left. The size correction (after Kumagai and Oba) uses a static permittivity of 17 to 22 by axis. Of three sites it is on the one that is lowest at a charge of −1, by 0.13 and 0.32 eV in PBEsol. Its other charges were started only there, and on another site its levels may differ.", "Aligned by the mean electrostatic potential, HSE06's valence-band top lies 0.37 eV below r²SCAN's, and its conduction-band bottom 0.04 eV above r²SCAN's, whose gap is 1.57 eV with the supercell's settings. Unless it is said below, a deep level stays put while those edges move, so its depth changes by that edge's shift.", "At the level (0/−1) the hole is localised on a pair of S that were 3.28 Å apart. Its energy is taken from the orbital that it empties, in the distorted cell with that orbital filled, since r²SCAN would spread it out, and moves with the valence-band top from r²SCAN to HSE06. In our tests holes that spread this far over their neighbours came out 0.2 to 0.3 eV too deep in a cell of the usual size. So this acceptor may really be shallow.", "At a charge of −1, it has 6 S at 2.51 to 2.73 Å, where In had 6 S at 2.55 to 2.71 Å. At a charge of +1, it has 6 S at 2.49 to 2.94 Å, where In had 6 S at 2.55 to 2.71 Å, and lies 0.4 Å off the site, and one S atom has moved 0.8 Å off its site, and two S have formed a bond of 2.15 Å. At a charge of 0 the defect has the localised hole. It is shared by two S, which close from 3.28 to 3.09 Å and hold 26% and 24% of its orbital.", "These energies put the crystal 34 meV per atom above its competing phases of other formulas, so it is taken as level with them, which narrows the chemical potentials' range or fixes them.", "The following capture's numbers are only for information, and aren't settled, since the carrier is loosely trapped, and in GaN such a one's emission came out 0.8 eV too low. At a charge of 0 the defect can capture an electron from the conduction-band bottom, which frees 1.68 eV. The atoms then move, by 2.7 amu^½ Å in mass-weighted distance, and give 0.38 eV to phonons, so the emission peaks at 1.29 eV. Of that relaxation, 0.11 eV is the correction for the cell's size, mostly for the ions' polarisation beyond it. The motion and its forces are only those within the cell. By the forces that set off that motion, the phonons' mean energy is 25 meV, and so the Huang–Rhys factor is 15. That makes the band 0.23 eV wide at half its height in the cold, and 0.34 eV at 300 K. The two states' parabolas cross 1.1 eV up, which is the classical barrier to capture without light. Any error in HSE06's gap passes into these energies.", "With the Fermi level less than 0.78 eV below the conduction-band bottom its energy is below zero, so it would form until it had pushed the Fermi level back.", "The charge 0 is stable by only 0.08 eV, which is within this method's error, so it may not be stable at all. This Mg has no valence electron left to give once the defect's charge is −1, so at +1 the further holes are on the host's atoms. Only the nearest neighbours are listed, so longer bonds may be left out."]}, "run_times": {"this_property": ["Our DFT code, r²SCAN single point (20 atoms, 24 k-points): 14 s on 4 vCPUs (Intel Xeon 6975P-C).", "Our DFT code, HSE06 single point with band energies (20 atoms, 30 k-points, bands at 3 k-points): 3.9 min on 16 vCPUs (AMD EPYC).", "Our DFT code, r²SCAN single point with band energies (20 atoms, 48 k-points, bands at 4 k-points): 21 s on 4 vCPUs (Intel Xeon).", "Our DFT code, r²SCAN DFPT Γ-point phonons, permittivity and Born charges with their ground state (20 atoms, 40 k-points, further k-points of its own for the field's response): 5.2 min on 4 vCPUs (AMD EPYC).", "pydefect, finite-size charge corrections, 17 runs: 2 to 3 s each on 4 vCPUs (Intel Xeon), summing to 35 s.", "Its runs, timed or not, include those on the perfect crystal, and any on an element, but not those behind its hull of competing phases."]}}